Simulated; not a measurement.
{"series": "A molecule breaks one of its bonds on a bare surface (the surface: bare Au(111))", "what_changes": "the etchant", "about": "These values are gathered from the members' own records, and the series may have further members that aren't given here. A pair of members is compared in the methods that have both. The methods disagree on it if two put it in opposite orders, each by more than any stated margin, and it's otherwise too close to tell if one is within that margin. Signs are counted likewise. A percentage is null where the mean size is within the margin. Agreement between methods doesn't show that they're right.", "quantities": [{"quantity": "the barrier from the lowest earlier minimum on the surface to the saddle, in eV", "methods_and_checks": ["Plane-wave PAW DFT on slabs in the DFT code, with no zero-point terms. A learned potential proposed the structures, r²SCAN+rVV10 converged them, and any other method is a single point on those. This sort of step hasn't been checked against measurements. Where 17 saddles from the same search were set against experiments, mostly for small molecules on silicon and metals, r²SCAN+rVV10's energy from the gas was off by 0.38 eV on average (70% of their mean size), and too low in 16. In a related check of 14 measured bonds of H, O, Cl and I atoms to metals, r²SCAN+rVV10 overbound by a mean 12% (28% in the four with a halogen), where RPBE erred by 5%. RPBE has no dispersion term, so can put a state that dispersion binds, as it does a large adsorbed molecule, far too high. The methods' agreement is therefore also counted without it."], "members": [{"member": "CCl₄", "note": "Its own record lists a doubt. Its path leads to CCl₃ (near the surface, with no covalent bond to it) + Cl (on 3 Au), in a form 0.60 eV above the lowest product found in r²SCAN+rVV10. The barrier to that one wasn't calculated.", "r²SCAN+rVV10": 0.5, "rev-vdW-DF2": 0.53, "RPBE": 0.74}, {"member": "CF₄", "note": "Its own record lists a doubt.", "r²SCAN+rVV10": 2.66, "rev-vdW-DF2": 2.66, "RPBE": 2.86}, {"member": "CHF₃", "note": "Its own record lists a doubt.", "r²SCAN+rVV10": 2.54, "rev-vdW-DF2": 2.54, "RPBE": 2.96}, {"member": "CH₃Cl", "note": "Its own record lists a doubt.", "r²SCAN+rVV10": 1.58, "rev-vdW-DF2": 1.55, "RPBE": 1.83}, {"member": "CH₃F", "note": "Its own record lists a doubt.", "r²SCAN+rVV10": 2.09, "rev-vdW-DF2": 2.09, "RPBE": 2.44}, {"member": "ClF₃", "note": "A path with no barrier was found."}, {"member": "Cl₂", "note": "Its own record lists a doubt.", "r²SCAN+rVV10": 0.0, "rev-vdW-DF2": 0.03, "RPBE": 0.07}, {"member": "HBr", "note": "Its own record lists a doubt.", "r²SCAN+rVV10": 0.21, "rev-vdW-DF2": 0.26, "RPBE": 0.51}, {"member": "HCl", "note": "Its own record lists a doubt.", "r²SCAN+rVV10": 0.56, "rev-vdW-DF2": 0.61, "RPBE": 0.87}, {"member": "NF₃", "note": "Its own record lists a doubt.", "r²SCAN+rVV10": 0.46, "rev-vdW-DF2": 0.38, "RPBE": 0.46}, {"member": "SF₆", "note": "Its own record lists a doubt.", "r²SCAN+rVV10": 1.19, "rev-vdW-DF2": 0.84, "RPBE": 1.15}], "agreement": {"margin": 0.03, "all methods but RPBE": {"on_each_member's_sign": {"agree": 9, "disagree": 0, "too_close_to_tell": 1}, "on_each_pair's_order": {"agree": 45, "disagree": 0}}, "all methods": {"on_each_member's_sign": {"agree": 9, "disagree": 0, "too_close_to_tell": 1}, "on_each_pair's_order": {"agree": 43, "disagree": 2}}, "rev-vdW-DF2 against r²SCAN+rVV10": {"on_each_member's_sign": {"agree": 9, "disagree": 0, "too_close_to_tell": 1}, "on_each_pair's_order": {"agree": 45, "disagree": 0}, "mean_difference": -0.03, "mean_absolute_difference_as_percent_of_the_mean_size": 5.3, "mean_absolute_difference_in_changes_between_members_as_percent_of_their_mean_size": 9.4}, "RPBE against r²SCAN+rVV10": {"on_each_member's_sign": {"agree": 9, "disagree": 0, "too_close_to_tell": 1}, "on_each_pair's_order": {"agree": 43, "disagree": 2}, "mean_difference": 0.21, "mean_absolute_difference_as_percent_of_the_mean_size": 18.5, "mean_absolute_difference_in_changes_between_members_as_percent_of_their_mean_size": 15.5}}}, {"quantity": "the largest rise on the whole way from the reactants to the products, any desorption included, in eV", "methods_and_checks": ["Plane-wave PAW DFT on slabs in the DFT code, with no zero-point terms. A learned potential proposed the structures, r²SCAN+rVV10 converged them, and any other method is a single point on those. This sort of step hasn't been checked against measurements. Where 17 saddles from the same search were set against experiments, mostly for small molecules on silicon and metals, r²SCAN+rVV10's energy from the gas was off by 0.38 eV on average (70% of their mean size), and too low in 16. In a related check of 14 measured bonds of H, O, Cl and I atoms to metals, r²SCAN+rVV10 overbound by a mean 12% (28% in the four with a halogen), where RPBE erred by 5%. RPBE has no dispersion term, so can put a state that dispersion binds, as it does a large adsorbed molecule, far too high. The methods' agreement is therefore also counted without it."], "members": [{"member": "CCl₄", "note": "Its own record lists a doubt. Its path leads to CCl₃ (near the surface, with no covalent bond to it) + Cl (on 3 Au), in a form 0.60 eV above the lowest product found in r²SCAN+rVV10. The barrier to that one wasn't calculated.", "r²SCAN+rVV10": 0.5, "rev-vdW-DF2": 0.53, "RPBE": 1.13}, {"member": "CF₄", "note": "Its own record lists a doubt.", "r²SCAN+rVV10": 2.66, "rev-vdW-DF2": 2.66, "RPBE": 3.03}, {"member": "CHF₃", "note": "Its own record lists a doubt.", "r²SCAN+rVV10": 2.54, "rev-vdW-DF2": 2.54, "RPBE": 3.09}, {"member": "CH₃Cl", "note": "Its own record lists a doubt.", "r²SCAN+rVV10": 1.58, "rev-vdW-DF2": 1.55, "RPBE": 2.05}, {"member": "CH₃F", "note": "Its own record lists a doubt.", "r²SCAN+rVV10": 2.09, "rev-vdW-DF2": 2.09, "RPBE": 2.59}, {"member": "ClF₃", "note": "A path with no barrier was found. The rise from the adsorbed complex is unknown."}, {"member": "Cl₂", "note": "Its own record lists a doubt.", "r²SCAN+rVV10": 0.0, "rev-vdW-DF2": 0.03, "RPBE": 0.13}, {"member": "HBr", "note": "Its own record lists a doubt.", "r²SCAN+rVV10": 0.21, "rev-vdW-DF2": 0.26, "RPBE": 0.65}, {"member": "HCl", "note": "Its own record lists a doubt.", "r²SCAN+rVV10": 0.56, "rev-vdW-DF2": 0.61, "RPBE": 0.99}, {"member": "NF₃", "note": "Its own record lists a doubt.", "r²SCAN+rVV10": 0.46, "rev-vdW-DF2": 0.38, "RPBE": 0.63}, {"member": "SF₆", "note": "Its own record lists a doubt.", "r²SCAN+rVV10": 1.19, "rev-vdW-DF2": 0.84, "RPBE": 1.33}], "agreement": {"margin": 0.03, "all methods but RPBE": {"on_each_member's_sign": {"agree": 9, "disagree": 0, "too_close_to_tell": 1}, "on_each_pair's_order": {"agree": 45, "disagree": 0}}, "all methods": {"on_each_member's_sign": {"agree": 9, "disagree": 0, "too_close_to_tell": 1}, "on_each_pair's_order": {"agree": 42, "disagree": 2, "too_close_to_tell": 1}}, "rev-vdW-DF2 against r²SCAN+rVV10": {"on_each_member's_sign": {"agree": 9, "disagree": 0, "too_close_to_tell": 1}, "on_each_pair's_order": {"agree": 45, "disagree": 0}, "mean_difference": -0.03, "mean_absolute_difference_as_percent_of_the_mean_size": 5.3, "mean_absolute_difference_in_changes_between_members_as_percent_of_their_mean_size": 9.4}, "RPBE against r²SCAN+rVV10": {"on_each_member's_sign": {"agree": 9, "disagree": 0, "too_close_to_tell": 1}, "on_each_pair's_order": {"agree": 42, "disagree": 2, "too_close_to_tell": 1}, "mean_difference": 0.383, "mean_absolute_difference_as_percent_of_the_mean_size": 32.5, "mean_absolute_difference_in_changes_between_members_as_percent_of_their_mean_size": 17.8}}}, {"quantity": "the saddle's energy from the gas, in eV", "methods_and_checks": ["Plane-wave PAW DFT on slabs in the DFT code, with no zero-point terms. A learned potential proposed the structures, r²SCAN+rVV10 converged them, and any other method is a single point on those. This sort of step hasn't been checked against measurements. Where 17 saddles from the same search were set against experiments, mostly for small molecules on silicon and metals, r²SCAN+rVV10's energy from the gas was off by 0.38 eV on average (70% of their mean size), and too low in 16. In a related check of 14 measured bonds of H, O, Cl and I atoms to metals, r²SCAN+rVV10 overbound by a mean 12% (28% in the four with a halogen), where RPBE erred by 5%. RPBE has no dispersion term, so can put a state that dispersion binds, as it does a large adsorbed molecule, far too high. The methods' agreement is therefore also counted without it."], "members": [{"member": "CCl₄", "note": "Its own record lists a doubt. Its path leads to CCl₃ (near the surface, with no covalent bond to it) + Cl (on 3 Au), in a form 0.60 eV above the lowest product found in r²SCAN+rVV10. The barrier to that one wasn't calculated.", "r²SCAN+rVV10": -0.06, "rev-vdW-DF2": 0.14, "RPBE": 1.13}, {"member": "CF₄", "note": "Its own record lists a doubt.", "r²SCAN+rVV10": 2.42, "rev-vdW-DF2": 2.53, "RPBE": 3.03}, {"member": "CHF₃", "note": "Its own record lists a doubt.", "r²SCAN+rVV10": 2.31, "rev-vdW-DF2": 2.4, "RPBE": 3.09}, {"member": "CH₃Cl", "note": "Its own record lists a doubt.", "r²SCAN+rVV10": 1.16, "rev-vdW-DF2": 1.25, "RPBE": 2.05}, {"member": "CH₃F", "note": "Its own record lists a doubt.", "r²SCAN+rVV10": 1.84, "rev-vdW-DF2": 1.93, "RPBE": 2.59}, {"member": "ClF₃", "note": "A path with no barrier was found."}, {"member": "Cl₂", "note": "Its own record lists a doubt.", "r²SCAN+rVV10": -0.62, "rev-vdW-DF2": -0.46, "RPBE": 0.13}, {"member": "HBr", "note": "Its own record lists a doubt.", "r²SCAN+rVV10": -0.11, "rev-vdW-DF2": 0.02, "RPBE": 0.65}, {"member": "HCl", "note": "Its own record lists a doubt.", "r²SCAN+rVV10": 0.3, "rev-vdW-DF2": 0.42, "RPBE": 0.99}, {"member": "NF₃", "note": "Its own record lists a doubt.", "r²SCAN+rVV10": 0.23, "rev-vdW-DF2": 0.25, "RPBE": 0.63}, {"member": "SF₆", "note": "Its own record lists a doubt.", "r²SCAN+rVV10": 0.91, "rev-vdW-DF2": 0.67, "RPBE": 1.33}], "agreement": {"margin": 0.03, "all methods but RPBE": {"on_each_member's_sign": {"agree": 8, "disagree": 1, "too_close_to_tell": 1}, "on_each_pair's_order": {"agree": 45, "disagree": 0}}, "all methods": {"on_each_member's_sign": {"agree": 7, "disagree": 3}, "on_each_pair's_order": {"agree": 41, "disagree": 3, "too_close_to_tell": 1}}, "rev-vdW-DF2 against r²SCAN+rVV10": {"on_each_member's_sign": {"agree": 8, "disagree": 1, "too_close_to_tell": 1}, "on_each_pair's_order": {"agree": 45, "disagree": 0}, "mean_difference": 0.077, "mean_absolute_difference_as_percent_of_the_mean_size": 12.6, "mean_absolute_difference_in_changes_between_members_as_percent_of_their_mean_size": 9.2}, "RPBE against r²SCAN+rVV10": {"on_each_member's_sign": {"agree": 7, "disagree": 3}, "on_each_pair's_order": {"agree": 41, "disagree": 3, "too_close_to_tell": 1}, "mean_difference": 0.724, "mean_absolute_difference_as_percent_of_the_mean_size": 72.7, "mean_absolute_difference_in_changes_between_members_as_percent_of_their_mean_size": 20.0}}}, {"quantity": "the adsorption energy, in eV", "methods_and_checks": ["Plane-wave PAW DFT on slabs in the DFT code, with no zero-point terms. A learned potential proposed the structures, r²SCAN+rVV10 converged them, and any other method is a single point on those. This sort of step hasn't been checked against measurements. Where 17 saddles from the same search were set against experiments, mostly for small molecules on silicon and metals, r²SCAN+rVV10's energy from the gas was off by 0.38 eV on average (70% of their mean size), and too low in 16. In a related check of 14 measured bonds of H, O, Cl and I atoms to metals, r²SCAN+rVV10 overbound by a mean 12% (28% in the four with a halogen), where RPBE erred by 5%. RPBE has no dispersion term, so can put a state that dispersion binds, as it does a large adsorbed molecule, far too high. The methods' agreement is therefore also counted without it."], "members": [{"member": "CCl₄", "note": "Its own record lists a doubt.", "r²SCAN+rVV10": -0.56, "rev-vdW-DF2": -0.4, "RPBE": 0.39}, {"member": "CF₄", "note": "Its own record lists a doubt.", "r²SCAN+rVV10": -0.24, "rev-vdW-DF2": -0.13, "RPBE": 0.17}, {"member": "CHF₃", "note": "Its own record lists a doubt.", "r²SCAN+rVV10": -0.22, "rev-vdW-DF2": -0.14, "RPBE": 0.13}, {"member": "CH₃Cl", "note": "Its own record lists a doubt.", "r²SCAN+rVV10": -0.42, "rev-vdW-DF2": -0.3, "RPBE": 0.22}, {"member": "CH₃F", "note": "Its own record lists a doubt.", "r²SCAN+rVV10": -0.25, "rev-vdW-DF2": -0.16, "RPBE": 0.16}, {"member": "HBr", "note": "Its own record lists a doubt.", "r²SCAN+rVV10": -0.33, "rev-vdW-DF2": -0.24, "RPBE": 0.14}, {"member": "HCl", "note": "Its own record lists a doubt.", "r²SCAN+rVV10": -0.26, "rev-vdW-DF2": -0.18, "RPBE": 0.12}, {"member": "NF₃", "note": "Its own record lists a doubt.", "r²SCAN+rVV10": -0.23, "rev-vdW-DF2": -0.13, "RPBE": 0.17}, {"member": "SF₆", "note": "Its own record lists a doubt.", "r²SCAN+rVV10": -0.28, "rev-vdW-DF2": -0.17, "RPBE": 0.18}], "agreement": {"margin": 0.03, "all methods but RPBE": {"on_each_member's_sign": {"agree": 9, "disagree": 0}, "on_each_pair's_order": {"agree": 24, "disagree": 0, "too_close_to_tell": 12}}, "all methods": {"on_each_member's_sign": {"agree": 0, "disagree": 9}, "on_each_pair's_order": {"agree": 1, "disagree": 16, "too_close_to_tell": 19}}, "rev-vdW-DF2 against r²SCAN+rVV10": {"on_each_member's_sign": {"agree": 9, "disagree": 0}, "on_each_pair's_order": {"agree": 24, "disagree": 0, "too_close_to_tell": 12}, "mean_difference": 0.104, "mean_absolute_difference_as_percent_of_the_mean_size": 33.7, "mean_absolute_difference_in_changes_between_members_as_percent_of_their_mean_size": 23.4}, "RPBE against r²SCAN+rVV10": {"on_each_member's_sign": {"agree": 0, "disagree": 9}, "on_each_pair's_order": {"agree": 1, "disagree": 16, "too_close_to_tell": 19}, "mean_difference": 0.497, "mean_absolute_difference_as_percent_of_the_mean_size": 160.2, "mean_absolute_difference_in_changes_between_members_as_percent_of_their_mean_size": 157.5}}}, {"quantity": "the reaction energy, in eV", "methods_and_checks": ["Plane-wave PAW DFT on slabs in the DFT code, with no zero-point terms. A learned potential proposed the structures, r²SCAN+rVV10 converged them, and any other method is a single point on those. This sort of step hasn't been checked against measurements. Where 17 saddles from the same search were set against experiments, mostly for small molecules on silicon and metals, r²SCAN+rVV10's energy from the gas was off by 0.38 eV on average (70% of their mean size), and too low in 16. In a related check of 14 measured bonds of H, O, Cl and I atoms to metals, r²SCAN+rVV10 overbound by a mean 12% (28% in the four with a halogen), where RPBE erred by 5%. RPBE has no dispersion term, so can put a state that dispersion binds, as it does a large adsorbed molecule, far too high. The methods' agreement is therefore also counted without it. A member's note names its product. In a plain one just one of the gas's bonds has parted, no halogen has taken the site of one of the surface's anions, and no two of those have bonded. A product that has reacted further can lie far lower, and so doesn't compare with plain ones."], "members": [{"member": "CCl₄", "note": "Its own record lists a doubt. Its path ends as CCl₃ (near the surface, with no covalent bond to it) + Cl (on 3 Au). It's to the lowest product found, which is at another bond or site than the path. The path's own is -0.53 eV in r²SCAN+rVV10. The lowest product found with no other bond of the gas parted is CCl₃ (on 1 Au) + Cl (on 3 Au).", "r²SCAN+rVV10": -1.13, "rev-vdW-DF2": -0.65, "RPBE": 0.8}, {"member": "CF₄", "note": "Its own record lists a doubt. Its path ends as CF₃ (on 1 Au) + F (on 3 Au).", "r²SCAN+rVV10": 1.05, "rev-vdW-DF2": 1.32, "RPBE": 2.15}, {"member": "CHF₃", "note": "Its own record lists a doubt. Its path ends as CHF₂ (on 1 Au) + F (on 2 Au). It's to the lowest product found, which is at another bond or site than the path. The path's own is +1.22 eV in r²SCAN+rVV10. The lowest product found with no other bond of the gas parted is another form of CHF₂ (on 1 Au) + F (on 2 Au).", "r²SCAN+rVV10": 1.01, "rev-vdW-DF2": 1.26, "RPBE": 2.03}, {"member": "CH₃Cl", "note": "Its own record lists a doubt. Its path ends as CH₃ (on 1 Au) + Cl (on 3 Au).", "r²SCAN+rVV10": -0.43, "rev-vdW-DF2": -0.13, "RPBE": 0.75}, {"member": "CH₃F", "note": "Its own record lists a doubt. Its path ends as CH₃ (on 1 Au) + F (on 2 Au). It's to the lowest product found, which is at another bond or site than the path. The path's own is +0.48 eV in r²SCAN+rVV10. The lowest product found with no other bond of the gas parted is CH₃ (on 1 Au) + F (on 3 Au).", "r²SCAN+rVV10": 0.35, "rev-vdW-DF2": 0.66, "RPBE": 1.38}, {"member": "ClF₃", "note": "Its own record lists a doubt. Its path ends as ClF₂ (on 2 Au) + F (on 2 Au). It's to the lowest product found, which is at another bond or site than the path. The path's own is -3.10 eV in r²SCAN+rVV10. The lowest product found with no other bond of the gas parted is ClF₂ (on 1 Au) + F (on 3 Au).", "r²SCAN+rVV10": -3.22, "rev-vdW-DF2": -2.6, "RPBE": -1.57}, {"member": "Cl₂", "note": "Its own record lists a doubt. Its path ends as Cl (on 2 Au) + Cl (on 3 Au).", "r²SCAN+rVV10": -2.7, "rev-vdW-DF2": -2.13, "RPBE": -1.13}, {"member": "HBr", "note": "Its own record lists a doubt. Its path ends as Br (on 3 Au) + H (on 1 Au). It's to the lowest product found, which is at another bond or site than the path. The path's own is -0.54 eV in r²SCAN+rVV10. The lowest product found is Br (on 3 Au) + H (on 3 Au).", "r²SCAN+rVV10": -0.75, "rev-vdW-DF2": -0.45, "RPBE": 0.28}, {"member": "HCl", "note": "Its own record lists a doubt. Its path ends as Cl (on 3 Au) + H (on 1 Au). It's to the lowest product found, which is at another bond or site than the path. The path's own is -0.09 eV in r²SCAN+rVV10. The lowest product found is Cl (on 3 Au) + H (on 3 Au).", "r²SCAN+rVV10": -0.28, "rev-vdW-DF2": 0.01, "RPBE": 0.71}, {"member": "NF₃", "note": "Its own record lists a doubt. Its path ends as F (on 3 Au) + NF₂ (near the surface, with no covalent bond to it). It's to the lowest product found, which is at another bond or site than the path. The path's own is -0.60 eV in r²SCAN+rVV10. The lowest product found with no other bond of the gas parted is F (on 3 Au) + NF₂ (on 1 Au).", "r²SCAN+rVV10": -0.75, "rev-vdW-DF2": -0.39, "RPBE": 0.4}, {"member": "SF₆", "note": "Its own record lists a doubt. Its path ends as 3 F (each on 1 Au) + SF₃ (near the surface, with no covalent bond to it), where the SF₃ is held as a cation, with a Bader charge of +0.6. It's to the lowest product found, which is at another bond or site than the path. The path's own is +0.22 eV in r²SCAN+rVV10. r²SCAN+rVV10 chose that product, and in rev-vdW-DF2 and RPBE the record's other one is lower. The lowest product found with no other bond of the gas parted is F (on 3 Au) + SF₅ (on 1 Au).", "r²SCAN+rVV10": -0.05, "rev-vdW-DF2": 0.11, "RPBE": 1.14}], "agreement": {"margin": 0.03, "all methods but RPBE": {"on_each_member's_sign": {"agree": 9, "disagree": 1, "too_close_to_tell": 1}, "on_each_pair's_order": {"agree": 54, "disagree": 0, "too_close_to_tell": 1}}, "all methods": {"on_each_member's_sign": {"agree": 5, "disagree": 6}, "on_each_pair's_order": {"agree": 49, "disagree": 5, "too_close_to_tell": 1}}, "rev-vdW-DF2 against r²SCAN+rVV10": {"on_each_member's_sign": {"agree": 9, "disagree": 1, "too_close_to_tell": 1}, "on_each_pair's_order": {"agree": 54, "disagree": 0, "too_close_to_tell": 1}, "mean_difference": 0.355, "mean_absolute_difference_as_percent_of_the_mean_size": 33.4, "mean_absolute_difference_in_changes_between_members_as_percent_of_their_mean_size": 10.3}, "RPBE against r²SCAN+rVV10": {"on_each_member's_sign": {"agree": 5, "disagree": 6}, "on_each_pair's_order": {"agree": 49, "disagree": 5, "too_close_to_tell": 1}, "mean_difference": 1.26, "mean_absolute_difference_as_percent_of_the_mean_size": 118.1, "mean_absolute_difference_in_changes_between_members_as_percent_of_their_mean_size": 21.7}}}]}